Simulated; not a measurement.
{"compound": "MoSF4", "formula": "F4MoS", "g_per_mol": 204.0, "ligands_with_charges_guessed_from_their_bond_lengths": {"S": "[S-2]", "F": "[F-]"}, "crystal": "The start is a measured structure (at 153 K, Jared Nieboer et al., 2010, doi:10.1021/ic100766d; COD 4315959). As it's used here, it's in Pca2_1 and is made of endless chains, with 24 F4MoS in a primitive cell.", "method": "Plane-wave PAW DFT in VASP 6.6.1, at 520 eV, without spin–orbit coupling. rev-vdW-DF2 relaxed the crystal, with its cell and in its starting symmetry unless a mode at Γ proved clearly unstable, and the free molecule. r²SCAN-D4, r²SCAN+rVV10 and, in all but the dearest crystals, PBE0-D4 are single points on those structures. The compound is taken to stay this crystal and to evaporate whole: melting, other crystal forms, the loss of a ligand and decomposition weren't calculated, so a value doesn't show that it can be sublimed. Each molecule is in a cube that keeps it over 9 Å from its images, with a dipole correction. The crystal's k-mesh is 2×2×1 for its energies, in a primitive cell of 8.4×11.1×28.1 Å, and repeats over at least 10.5 Å for its relaxation. PBE0's exact exchange is cut off at 7 Å in both phases. No other size of molecule was tried in the vapour. Its vibrations weren't calculated, so it has no vapour pressure, and the crystal's stability is untested.", "known_errors": ["In a check against measurements, rev-vdW-DF2 met our marks for enthalpies and temperatures, but missed our mark for changes between like compounds. They're mostly halides, carbonyls, cyclopentadienyls and β-diketonates, with no amide or alkoxide. Some vibrations, single points and gases' shapes were redone after its first scores.", "On 69 measured crystals the enthalpy's mean error was 13% in rev-vdW-DF2, 13% in r²SCAN-D4, 19% in r²SCAN+rVV10 and 11% in PBE0-D4, with biases of +8%, +3%, +17% and +3%. Part of that is the measurements', as two of one compound differ by 13% on average, in the 39 that have several. In rev-vdW-DF2 the change between 92 like pairs was off by 14 kJ/mol (81% of its mean size), with the right sign in 40 of the 53 changes of 10 kJ/mol or more.", "On 29, the kelvins at which a measured pressure is reached were off by 8%, 12%, 8% and 12%, in that order of methods, and the pressures by a mean 1.0, 1.6, 1.0 and 1.7 powers of ten. For the 16 metal-organics, hypothetical packings included, log10 of the calculated pressure over the measured one averaged +1.2, +1.9, +0.1 and +2.4, and 9 M(acac)3's entropies of sublimation were 12 to 20% too high, which r²SCAN+rVV10's high enthalpies offset.", "Hypothetical packings were off by 24% in 25 enthalpies and 15% in 6 temperatures, in rev-vdW-DF2. The worst temperature, ZrBr4's, was off by -44%.", "A second DFT program, our DFT code, repeated 44 early crystals' static energies on the same structures. It differed by a mean 1.5% in r²SCAN+rVV10, but was always lower in rev-vdW-DF2: by 4 to 7% for compounds with carbon, and by up to 18% for halides.", "In small crystals, 680 eV (six tested) or finer grids (five) moved the static energies by 0.6% at most. Another 3 Å on the least vacuum and the mesh's least repeat (eleven) moved them by up to 0.3%, or 2% in SbI3. A larger cell for the vibrations moved six crystals' entropies by up to 1.6%, and their lowest optical modes by up to 7%, but in 39 whose first cell had forces of over 0.04 eV/Å it moved the entropy by up to 6%, and in 17 of those a low mode by 10 to 58%. ", "For a random 30 early molecules of over 35 atoms, a longer search of the gas's shapes, from another seed, gained at most 0.6 kJ/mol (0.3% of the static energy). "], "spin": {"net_unpaired_electrons": "0", "about": "No other spin of the crystal's own molecule was calculated."}, "sublimation": [{"change": "MoSF4, crystal → MoSF4, gas", "static_energy_kJ_per_mol": {"rev-vdW-DF2": 64.5, "r²SCAN-D4": 71.8, "r²SCAN+rVV10": 80.4, "PBE0-D4": 71.1, "range": "15.9 kJ/mol, 22% of their mean size"}, "enthalpy_at_298_K_kJ_per_mol_guessed_as_2RT_less": {"rev-vdW-DF2": 59.6, "r²SCAN-D4": 66.8, "r²SCAN+rVV10": 75.4, "PBE0-D4": 66.1, "range": "15.8 kJ/mol, 24% of their mean size"}}, {"change": "2 MoSF4, crystal → Mo2F8S2 (the dimer), gas", "static_energy_kJ_per_mol": {"rev-vdW-DF2": 91.5, "r²SCAN-D4": 93.7, "r²SCAN+rVV10": 105.0, "PBE0-D4": 104.3, "range": "13.5 kJ/mol, 14% of their mean size"}, "enthalpy_at_298_K_kJ_per_mol_guessed_as_2RT_less": {"rev-vdW-DF2": 86.6, "r²SCAN-D4": 88.8, "r²SCAN+rVV10": 100.1, "PBE0-D4": 99.3, "range": "13.5 kJ/mol, 14% of their mean size"}}], "parts_of_the_first_static_energy_kJ_per_mol": {"the_D4_term_of_r²SCAN-D4": 24.2, "the_D4_term_of_PBE0-D4": 50.0}, "in_rev-vdW-DF2": {"crystal": {"density_g_per_cm3": 3.102, "space_group": "Pca2_1", "hall_symbol": "P 2c -2ac", "cell_Å_and_degrees": [11.127, 8.393, 28.065, 90.0, 90.0, 90.0], "fractional_sites": "Mo 0.3993 0.4482 0.5911; Mo 0.2644 0.3749 0.4550; Mo 0.9838 0.1268 0.5203; Mo 0.5683 0.0551 0.7035; Mo 0.4292 0.9091 0.8394; Mo 0.2203 0.5560 0.7745; S 0.4910 0.5458 0.6486; S 0.4299 0.4521 0.4295; S 0.0669 0.9222 0.4939; S 0.6663 0.1301 0.6444; S 0.5114 0.0931 0.8771; S 0.3042 0.3430 0.7918; F 0.4007 0.6289 0.5476; F 0.5267 0.3707 0.5543; F 0.3655 0.2438 0.6121; F 0.2411 0.5101 0.6029; F 0.3031 0.3378 0.5212; F 0.1942 0.5641 0.4752; F 0.1705 0.3817 0.3998; F 0.2771 0.1535 0.4477; F 0.0786 0.2857 0.4866; F 0.8683 0.1696 0.4739; F 0.8646 0.0449 0.5596; F 0.0796 0.1731 0.5731; F 0.6642 0.8913 0.7271; F 0.6386 0.1874 0.7528; F 0.4432 0.2031 0.7056; F 0.4631 0.9069 0.6771; F 0.4625 0.9764 0.7750; F 0.5565 0.7654 0.8332; F 0.3672 0.7838 0.8884; F 0.2748 0.9900 0.8293; F 0.3471 0.7030 0.7914; F 0.2683 0.5836 0.7112; F 0.0697 0.4884 0.7538; F 0.1502 0.6175 0.8324"}, "gas": {"MoSF4": {"search": "The learned potential OrbMol-v2 relaxed 32 shaken starts, with its groups turned and its ligands swung about the metal. DFT relaxed the shape that it has in the crystal's start, and the potential's lowest. They ended within 0.3 kJ/mol.", "net_unpaired_electrons": 0, "ligand_atoms_at_bonding_distance": "Mo has 4 F and 1 S", "dipole_D": 1.55, "structure_Å": "Mo -0.002 0.145 0.027; S 0.023 -1.907 -0.353; F 1.229 0.873 -1.165; F -1.312 0.831 -1.103; F -1.244 0.369 1.395; F 1.297 0.411 1.334"}, "Mo2F8S2 (the dimer)": {"search": "The learned potential OrbMol-v2 relaxed 40 shaken starts, with its groups turned and its ligands swung about the metal. DFT relaxed the shape that it has in the crystal's start, and the potential's lowest. The second ended lower, by 11.1 kJ/mol.", "net_unpaired_electrons": 0, "ligand_atoms_at_bonding_distance": "Mo has 5 F and 1 S (×2)", "dipole_D": 0.0, "structure_Å": "Mo -1.228 -0.735 -1.124; Mo 1.228 0.735 1.124; S -2.071 -2.572 -1.650; S 2.071 2.572 1.650; F 0.255 -0.648 -2.239; F -2.089 0.475 -2.230; F -2.322 -0.185 0.273; F 2.322 0.185 -0.273; F 2.089 -0.475 2.230; F -0.255 0.648 2.239; F -0.023 1.258 -0.256; F 0.023 -1.258 0.256"}}}, "doubts": ["Some of these results are doubtful; see the notes after them."], "notes_on_the_results": {"doubts": ["The relaxed volume is unusually far from the measured one."]}, "run_times": ["rev-vdW-DF2 relaxation of a crystal and its cell in VASP, 4 runs (144 atoms): 9,262 to 11,103 s each on 16 vCPUs (AMD EPYC, Intel Xeon).", "single points on a crystal, up to r²SCAN+rVV10, in VASP (144 atoms): 1,941 s on 16 vCPUs (Intel Xeon).", "single points on a crystal, up to PBE0, in VASP (144 atoms): 18,029 s on 32 vCPUs (AMD EPYC).", "a search of a molecule's shapes, with the learned potential OrbMol-v2, 2 runs (6 to 12 atoms): 20 to 26 s each on 8 vCPUs (AMD EPYC, Intel Xeon).", "rev-vdW-DF2 relaxation of a molecule in VASP, 4 runs (6 to 12 atoms): 309 to 924 s each on 16 vCPUs (AMD EPYC, Intel Xeon).", "single points on a molecule, up to r²SCAN+rVV10, in VASP, 2 runs (6 to 12 atoms): 209 to 235 s each on 16 vCPUs (AMD EPYC).", "single points on a molecule, up to PBE0, in VASP, 2 runs (6 to 12 atoms): 135 to 236 s each on 16 vCPUs (AMD EPYC)."]}